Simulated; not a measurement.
{"formula": "Mg3ZnO4", "space_group": "Cmmm", "property": "point defect", "of": {"defect": "Zn on Mg's site", "site": ["Mg", "2a", 0, 0, 0]}, "method": {"name": "HSE06 supercell at one k-point, with the atoms held where r²SCAN left them after a search in PBEsol, and corrected for its size", "program": "VASP 6.6.1, with our DFT code for the band gap and the permittivities, and pydefect 0.10.1 for the correction", "known_error": "This sort of defect wasn't checked systematically, but donors' levels deeper than 0.1 eV were 0.3 eV from measured ones on average, and anion vacancies' 0.5 eV; it binds localised holes less deeply than our study in r²SCAN, by up to 2 eV in the widest gaps."}, "notes": ["An electron that might trap itself beside it wasn't sought.", "The remaining notes are on the crystal's structure and ground state.", "The gap in r²SCAN is typically 20 to 30% too narrow, by our tests."], "caution": "Some of these results are doubtful; see the notes after them.", "structure": {"cell": {"a": 5.965, "b": 8.44, "c": 2.987}, "sites": [["Mg", "2a", 0, 0, 0], ["Mg", "4f", 0.25, 0.25, 0.5], ["Zn", "2b", 0.5, 0, 0], ["O", "4h", 0.2452, 0, 0.5], ["O", "4i", 0, 0.2473, 0]], "relaxed_in": "r²SCAN", "starting_structure": "a calculated one from the Alexandria database"}, "values": {"stable_charges": null, "transition_levels": null}, "ground_state": {"method": "r²SCAN", "program": "our DFT code", "energy_above_hull_meV_per_atom": 24, "magnetic_order": "none"}, "notes_on_the_results": {"notes": ["Charges from +2 to −2 were calculated, in a supercell of 96 atoms whose images lie 10.3 Å apart. There, at one mean-value k-point, away from Γ, VASP relaxed 15 defect structures with PBEsol, and then, with r²SCAN, the best at each charge that the defect held. A relaxation stops, often at its first step in the second functional, once it is predicted to gain under 4 meV more in the first or 8 meV in the second, and that gain is counted. One that runs out of steps may have up to 50 meV left. The size correction (after Kumagai and Oba) uses a static permittivity of 12.0 to 12.8 by axis. Of two sites it is on the one that is lowest at a charge of 0, by 0.04 eV in PBEsol. Its other charges were started only there, and on another site its levels may differ.", "VASP then ran HSE06 on two of the defect's structures and on the perfect cell, with the atoms held. Those are the states that were stable in r²SCAN or might become so, and the hybrid hasn't tested any other charge. The valence-band top is the perfect cell's highest level, moved by r²SCAN's step from its k-point to the true top, and the gap of 5.3 eV is HSE06's by our DFT code.", "Its levels in HSE06 aren't settled, since the study in r²SCAN, with self-interaction taken out, traps a hole on it, and the hybrid binds it less than that study does, and by under 0.6 eV if at all, on a structure from that study.", "Counting from the valence-band top, the study from r²SCAN's energies, in the same gap, has (+1/0) at 0.80 eV. That study's energy at a charge of +1 isn't plain r²SCAN's, whose self-interaction tends to spread a carrier. The trapped hole's energy is taken from its orbital, as calculated in the same structure without that carrier.", "These further numbers aren't settled. By HSE06's own states, at +1 and 0, (+1/0) lies 0.22 eV above the valence-band top.", "Another form of this crystal is 1 meV per atom lower, so this one may be unstable to a distortion that this supercell can't hold."]}, "run_times": {"this_property": ["Our DFT code, r²SCAN single point (8 atoms, 120 k-points): 3 s on 4 vCPUs (AMD EPYC).", "Our DFT code, HSE06 single point with band energies (8 atoms, 105 k-points, bands at 4 k-points): 17 s on 16 vCPUs (Intel Xeon).", "Our DFT code, r²SCAN single point with band energies (8 atoms, 250 k-points, bands at 4 k-points): 4 s on 4 vCPUs (AMD EPYC).", "Our DFT code, r²SCAN DFPT Γ-point phonons, permittivity and Born charges with their ground state (8 atoms, 120 k-points, further k-points of its own for the field's response): 10 s on 16 vCPUs (AMD EPYC).", "pydefect, finite-size charge corrections, 18 runs: 2 to 5 s each on 4 vCPUs (AMD EPYC), summing to 55 s.", "Its runs, timed or not, include those on the perfect crystal, and the semilocal search for the defect's structures."]}}